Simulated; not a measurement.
{"material": "amorphous Si₆₁Al₃₀Ge₉ oxide", "nominal_atomic_percent": {"Al": 10.53, "Ge": 3.16, "O": 64.91, "Si": 21.4}, "how_its_cells_were_made": "The learned potential PET-MAD-S 1.6 cooled 6 melts of about 99 atoms (starting temperature 3900 to 4300 K) at 85 to 95 K/ps, with its pressure corrected to DFT's, to 45% of their starting temperature, and then to 300 K in a few ps. VASP, in r²SCAN+rVV10 without spin, then relaxed each glass's atoms and volume at 0 K. Springs kept the hot anions from pairing. So fast a quench leaves more disorder than a real glass has, and the composition may really crystallise or unmix.", "cell": "Number 1 of 6. One cell's values scatter about the glass's.", "atoms_in_the_cell": {"Al": 10, "Ge": 3, "O": 63, "Si": 21}, "structure": {"method": "A learned potential's quench, last relaxed in r²SCAN+rVV10 by our DFT code.", "cubic_cell_side_angstrom": 10.932, "positions_angstrom": {"Al": [[9.31, 5.03, 6.87], [5.07, 6.52, 9.19], [1.2, 9.63, 2.7], [5.12, 0.42, 0.41], [6.29, 5.86, 6.18], [7.68, 7.25, 3.48], [10.13, 10.9, 9.84], [2.79, 2.12, 5.5], [7.07, 9.0, 5.41], [8.29, 2.0, 10.59]], "Ge": [[10.31, 8.93, 4.57], [7.8, 7.45, 8.25], [10.55, 2.14, 5.05]], "O": [[3.58, 2.11, 4.0], [9.96, 4.08, 8.12], [1.42, 8.98, 1.13], [2.35, 10.84, 3.03], [3.52, 3.03, 7.06], [7.45, 8.92, 7.31], [2.16, 8.88, 9.54], [3.89, 5.41, 8.53], [9.25, 7.6, 4.13], [6.48, 2.23, 5.75], [5.16, 1.07, 7.62], [4.74, 5.14, 6.02], [1.61, 5.4, 4.05], [9.75, 1.87, 9.6], [7.79, 2.99, 3.64], [4.63, 8.14, 8.67], [2.1, 5.14, 6.6], [4.92, 3.17, 9.34], [10.49, 5.16, 5.61], [7.57, 3.37, 9.7], [9.1, 6.64, 7.52], [1.1, 2.6, 8.86], [0.16, 5.79, 1.94], [4.86, 5.96, 1.89], [4.94, 10.84, 3.47], [6.88, 8.95, 3.53], [3.18, 1.28, 9.22], [8.26, 0.52, 2.6], [8.58, 8.87, 1.33], [9.65, 10.16, 8.31], [6.79, 7.19, 5.15], [10.81, 4.28, 10.59], [6.36, 10.24, 1.35], [8.82, 9.74, 5.58], [6.16, 6.18, 10.53], [10.25, 2.16, 3.36], [8.77, 2.65, 1.19], [6.05, 3.97, 0.87], [0.89, 7.97, 3.6], [10.58, 10.14, 3.35], [6.36, 1.55, 10.8], [1.17, 3.08, 5.33], [4.4, 10.13, 10.42], [3.87, 7.53, 10.93], [4.53, 8.53, 2.33], [2.39, 0.5, 5.86], [9.39, 6.53, 0.15], [7.91, 8.23, 9.8], [0.57, 9.25, 5.92], [0.95, 6.77, 10.55], [10.41, 8.93, 10.39], [2.53, 6.76, 2.11], [6.08, 10.41, 5.71], [0.8, 0.41, 10.41], [4.07, 1.25, 1.47], [7.34, 6.18, 2.15], [6.42, 6.4, 7.89], [7.74, 0.62, 7.33], [7.62, 4.66, 5.94], [1.2, 0.01, 8.0], [8.63, 0.14, 10.93], [9.15, 2.78, 5.86], [10.71, 0.72, 5.97]], "Si": [[1.07, 4.8, 5.42], [6.33, 0.81, 6.54], [3.65, 0.85, 2.98], [4.21, 2.13, 8.34], [9.07, 8.08, 10.91], [1.22, 6.5, 2.95], [10.83, 5.75, 0.33], [3.94, 7.22, 1.58], [1.57, 1.06, 9.18], [8.05, 10.42, 1.38], [8.59, 10.19, 7.18], [7.7, 3.14, 5.25], [5.62, 9.62, 2.75], [6.15, 3.17, 10.4], [10.6, 3.27, 9.29], [3.6, 4.81, 7.1], [3.77, 8.8, 9.84], [6.22, 5.59, 1.11], [1.06, 10.73, 6.41], [8.76, 2.1, 2.66], [1.08, 8.4, 10.64]]}}, "density": {"method": "The volume that VASP's r²SCAN+rVV10 gave after the learned potential's quench.", "known_error": "It was 4% from the measured density (root mean square) in 45 oxide glasses and dense films.", "g_per_cm3": 2.65}, "thermal_conductivity": {"method": "Calculated by the harmonic theory of Allen and Feldman, in r²SCAN+rVV10 without spin, by our plane-wave PAW DFT code. That relaxed the cell's atoms again at its volume, to 0.003 eV/Å, and found its force constants by perturbation theory, at 500 eV and Γ. They were interpolated to 4×4×4 wavevectors, with the long-ranged forces of the Born charges. A mode's diffusivity sums its couplings to the others by the heat flux, and we gave that sum's delta function a Gaussian's standard deviation of 1.5 meV, which is four spacings of the lower half of the modes. The modes have Bose–Einstein statistics, and the structure is frozen at every temperature. Anharmonicity, the long free paths of sound waves, any electrons' heat and a film's interfaces are left out.", "known_error": "It usually reads low, and it failed its check on films. For about 55 bulk oxide glasses at room temperature, it gave a median 0.8 of the measured value, and 0.65 to 1.1 for eight in ten. About a quarter of those were measured as diffusivities, which we multiplied by our own heat capacities. For 19 oxide and nitride films the median was 0.8 too, but that range was 0.5 to 1.6, and it predicted the changes between one laboratory's films no better than assuming none. In–Zn and In–Ga–Zn oxides read 0.45 to 0.75, and no oxide of Hf or Zr could be checked. Other temperatures are nearly unchecked, and the cold values can be much lower still, as Si₃N₄'s was at 100 K.", "at_300_k_w_per_m_k": 0.905, "along_x_y_and_z_at_300_k_w_per_m_k": [0.918, 0.926, 0.872], "by_temperature_w_per_m_k": {"100 K": 0.433, "150 K": 0.615, "200 K": 0.743, "250 K": 0.836, "300 K": 0.905, "400 K": 0.999, "500 K": 1.06, "600 K": 1.09}}, "dielectric_response": {"method": "Perturbation theory in r²SCAN+rVV10 by our DFT code, on a shifted 2×2×2 mesh, with the ions' part from the harmonic modes at Γ. One soft mode can dominate that part in a cell.", "known_error": "These weren't themselves checked against measurements. In 356 oxide cells both constants were a median 2% above those of a method in VASP, whose static constant erred by about 25% against measured oxides. That one was 1.6 to 1.8 times too high for five of nine films with much La or Zr, and only 0.4 to 0.6 of the four highest measured constants, those of Nb₂O₅, SrTa₂O₆, LaLuO₃ and a bismuth borate.", "electronic_dielectric_constant": 2.39, "static_dielectric_constant": 5.33, "mean_born_charges_e": {"Al": 2.74, "Ge": 3.21, "O": -1.65, "Si": 3.2}}, "run_times": ["r²SCAN+rVV10 relaxation, perturbation theory with a field and Allen–Feldman sums in our DFT code (97 atoms): 406 s on 16 vCPUs (AMD EPYC)."]}